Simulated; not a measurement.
{"formula": "LaAgSnTe3", "space_group": "P2_1/m", "property": "refractive index and optical absorption", "method": {"name": "r²SCAN+rVV10 by independent particles, moved to HSE06's gap, without excitons, local fields, phonons or spin–orbit coupling", "program": "dft", "known_error": "In our tests on 54 crystals with direct gaps over 1.2 eV, it missed the refractive index measured below the gap by 3% on average, while Abbe numbers were about a quarter too high, and absorption near the edge was often only half the measured."}, "notes": ["If p, d or f levels of Te form a band edge, spin–orbit coupling mixes them, which can brighten a weak or forbidden transition, though not one that parity forbids, and can shrink the spread between polarisations. r²SCAN+rVV10 misplaces the f levels of La, so the transitions from or to them are unreliable.", "The onsets share the error of HSE06's gap. In our tests on 80 compounds of Cu or Ag, HSE06 missed the measured gap by 0.35 eV on average, and was usually too narrow.", "Coordinates of k are in the reciprocal axes of the conventional cell.", "The remaining notes are on the crystal's structure and ground state.", "r²SCAN+rVV10 puts Cu's and Ag's filled d levels too high, so such a compound's gap is typically 0.6 to 1.1 eV too narrow, and can close."], "caution": "Some of these results are doubtful; see the notes after them.", "values": {"refractive_index_at_long_wavelengths": 3.55, "electronic_permittivity": 12.6, "refractive_index_at_589_nm": 4.66, "refractive_index_at_589_nm_by_polarisation": {"at 44° from a": 4.32, "along b": 4.63, "at 32° from c": 5.01}, "birefringence_at_long_wavelengths": 0.218, "birefringence_at_589_nm": 0.688, "abbe_number": null, "onset_of_direct_absorption_at_1_per_μm_eV": 1.54, "onset_above_band_gap_eV": 0.39, "onset_of_direct_absorption_at_10_per_μm_eV": 1.94, "direct_absorption_at_589_nm_per_μm": 17, "efficiency_of_an_ideal_solar_cell_0.5_μm_thick_by_direct_absorption_percent": 22.5}, "structure": {"cell": {"a": 9.117, "b": 4.36, "c": 9.734, "beta": 102.48}, "sites": [["Ag", "2e", 0.0784, 0.25, 0.0772], ["La", "2e", 0.1764, 0.25, 0.7387], ["Sn", "2e", 0.6628, 0.25, 0.6546], ["Te", "2e", 0.0931, 0.25, 0.3746], ["Te", "2e", 0.5832, 0.25, 0.3354], ["Te", "2e", 0.7512, 0.25, 0.0018]], "relaxed_in": "r²SCAN+rVV10", "starting_structure": "a calculated one from the Alexandria database"}, "ground_state": {"method": "r²SCAN+rVV10", "program": "dft", "energy_above_hull_meV_per_atom": 41, "magnetic_order": "none"}, "notes_on_the_results": {"notes": ["Every transition is moved up by 0.20 eV, which makes the least direct gap 1.33 eV, as in HSE06. The band gap in HSE06 is 1.15 eV, and without phonons nothing is absorbed between the two.", "The transition across r²SCAN+rVV10's least direct gap, at the zone-boundary point k = (0.5, 0, −0.5), is weak: its Kane energy 2|p|²/m is 0.05 eV, as a mean over polarisations. The first transition at that point whose mean Kane energy is 1 eV or more lies 0.46 eV higher.", "Some polarisation reaches 1 per μm at 1.46 eV, and at 1.71 eV all of them do, a spread of 0.25 eV. The first polarisation lies nearly perpendicular to the ab plane and the last along b, 90° apart.", "Up to 8 eV, the mean ε₂, smoothed, has a peak of 21 at 3.1 eV.", "Light of 589 nm lies above the direct gap, so the index there is the real part of a complex one, which we haven't tested and which can change fast with the wavelength. The mean index rises by 0.1680 from 656 to 486 nm, for an Abbe number of 21.8, which doesn't count, since the crystal absorbs at or near those wavelengths.", "Sunlight (AM1.5G) offers 42.4 mA/cm² above the band gap of 1.15 eV, of which a film 500 nm thick on a mirror, with no reflection at its front, absorbs 28.8 by direct transitions. With only the radiative loss of a perfect absorber with that gap, a film's efficiency would be 22.5%.", "Spin–orbit coupling, which is left out, narrows the least direct gap by 0.06 eV, and may move the onsets by as much."]}, "run_times": {"this_property": ["HSE06 single point with band energies (12 atoms, 48 k-points, bands at 4 k-points): 35 s on 32 vCPUs (AMD EPYC).", "r²SCAN+rVV10 single point with independent-particle optics, 2 runs (12 atoms, 48 k-points): 47 s (1 k-point for the optics, 44 empty bands) and 21 min (90 empty bands) on 4 vCPUs (AMD EPYC).", "Together these used 1.8 vCPU-hours."]}}